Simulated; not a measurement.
{"formula": "Na4CdU3N8", "space_group": "R-3m", "property": "point defect", "of": {"defect": "Cd on Na's site", "site": ["Na", "3a", 0, 0, 0]}, "method": {"name": "HSE06 supercell at one k-point, with the atoms held where r²SCAN left them after a search in PBEsol, and corrected for its size", "program": "VASP 6.6.1, with our DFT code for the band gap and the permittivities, and pydefect 0.10.1 for the correction"}, "notes": ["Only the nearest neighbours are listed, so longer bonds may be left out.", "The remaining notes are on the crystal's structure and ground state.", "One of its competing phases is an azide, and r²SCAN makes azides too stable beside N₂. So an azide can seem stable though the real one would release energy by giving off N₂.", "In our tests against measurement, r²SCAN bound U₂N₃ too strongly, by 0.12 to 0.15 eV per atom, though it had UN's formation energy right.", "With spin–orbit coupling a gap in r²SCAN is usually too narrow, so it needn't be nearer the real one than the gap without."], "caution": "Some of these results are doubtful; see the notes after them.", "structure": {"cell": {"a": 6.901, "c": 16.82}, "sites": [["Na", "3a", 0, 0, 0], ["Na", "9e", 0.5, 0, 0], ["Cd", "3b", 0, 0, 0.5], ["U", "9d", 0.5, 0, 0.5], ["N", "6c", 0, 0, 0.23], ["N", "18h", 0.1482, 0.8518, 0.1037]], "relaxed_in": "r²SCAN", "starting_structure": "a calculated one from the Alexandria database"}, "values": {"host_band_gap_eV": 2.27, "stable_charges": [1, 0], "transition_levels": [{"charges": "+1/0", "above_valence_band_eV": 1.63, "below_conduction_band_eV": 0.64}]}, "ground_state": {"method": "r²SCAN", "program": "our DFT code", "energy_above_hull_meV_per_atom": 27, "magnetic_order": "none"}, "notes_on_the_results": {"notes": ["Charges from +1 to −1 were calculated, in a supercell of 64 atoms whose images lie 9.7 Å apart. There, at one mean-value k-point, away from Γ, VASP relaxed ten defect structures with PBEsol, and then, with r²SCAN, the best at each charge that the defect held. A relaxation stops, often at its first step in the second functional, once it is predicted to gain under 4 meV more in the first or 8 meV in the second, and that gain is counted. One that runs out of steps may have up to 50 meV left. The size correction (after Kumagai and Oba) uses a static permittivity of 9 to 30 by axis. Of two sites it is on the one that is lowest at a charge of +1, by 0.49 eV in PBEsol. Its other charges were started only there, and on another site its levels may differ.", "VASP then ran HSE06 on two of the defect's structures and on the perfect cell, with the atoms held. Those are the states that were stable in r²SCAN or might become so, and the hybrid hasn't tested any other charge. The valence-band top is the perfect cell's highest level, moved by r²SCAN's step from its k-point to the true top, and the gap of 2.3 eV is HSE06's by our DFT code. These values leave out spin–orbit coupling, which narrows the ground state's gap by 0.21 eV.", "As the Fermi level rises through the gap, the defect's charge goes from +1 to 0. (+1/0) lies 1.63 eV above the valence-band top and 0.64 eV below the conduction-band bottom. No negative state was found to be stable in the gap.", "Counting from the valence-band top, the study from r²SCAN's energies, in the same gap, has (+1/0) at 1.42 eV.", "At a charge of +1, it has 6 N at 2.43 Å, where Na had 6 N at 2.49 Å. At a charge of 0, with one unpaired electron and 90% of the atoms' spin on one U, it has 6 N at 2.44 Å, where Na had 6 N at 2.49 Å.", "At a charge of 0, HSE06 leaves a force of 1.7 eV/Å, net of any in the perfect cell, on an atom, so that state might gain up to some tenths of an eV by relaxing.", "Much of the conduction-band bottom lies on U, whose 5f levels r²SCAN misplaces, so the defect's levels are less sure than usual. At a charge of −1 the extra electrons spread widely from each of the search's usual starting structures that settled in PBEsol, whose conduction band lies too low. A DX centre isn't ruled out.", "The remaining notes are on the crystal's structure and ground state.", "At its size, the gap in r²SCAN is typically 20 to 40% too narrow, by our tests, and can be under half the real one."], "on_the_method": {"known_error": "This sort of defect wasn't checked systematically, but donors' levels deeper than 0.1 eV were 0.3 eV from measured ones on average, and anion vacancies' 0.5 eV."}}, "run_times": {"this_property": ["Our DFT code, r²SCAN single point (16 atoms, 50 k-points): 9 s on 4 vCPUs (Intel Xeon).", "Our DFT code, HSE06 single point (16 atoms, 4×4×4 k-mesh): 36 s on 16 vCPUs (Intel Xeon).", "Our DFT code, r²SCAN single point with band energies (16 atoms, 108 k-points, bands at 4 k-points): 18 s on 4 vCPUs (Intel Xeon).", "Our DFT code, r²SCAN DFPT Γ-point phonons, permittivity and Born charges with their ground state (16 atoms, 98 k-points, 256-point k-mesh for the field's response in a reduced basis): 19 min on 16 vCPUs (Intel Xeon).", "pydefect, finite-size charge corrections, 11 runs: 2 to 3 s each on 4 vCPUs, summing to 23 s.", "Its runs, timed or not, include those on the perfect crystal, and the semilocal search for the defect's structures."]}}